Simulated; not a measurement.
{"formula": "LiGaGeO4", "space_group": "R-3", "property": "phonon spectrum", "method": {"name": "harmonic phonons by finite displacements in r²SCAN", "program": "The DFT code for the forces and phonopy 4.13 for the interpolation, with our own scripts for the force constants and sums", "known_error": "In our tests of r²SCAN on insulators without moments, the highest optical frequency at Γ, without any longitudinal shift, was typically 1.3% from the measured one (91 crystals) and the entropy at 298 K 1.2% (62), with nine in ten within about 6 and 4%, but one soft polar mode was 30% too low."}, "notes": ["The force constants are from frozen waves at 4 distinct wavevectors, on a superlattice that is at least 17 Å across.", "The LO–TO splitting is from Born charges and ε∞ found by perturbation theory with r²SCAN.", "The optical frequencies at Γ are without the shift of the longitudinal modes.", "The sums over the modes are given whether or not the crystal survives to each temperature, and leave out anharmonicity and thermal expansion.", "An instability between the calculated wavevectors could be missed, as could a weak one to a uniform strain.", "The Debye temperature is that of a Debye spectrum with the same mean frequency, and can lie far from the usual one, which rests on the sound waves.", "The dispersion's lines are in the reciprocal axes of the conventional cell, and run from Γ up to the wave that doubles the primitive cell. A point with * is interpolated, which is least sure for the lowest branches, and can make a real mode imaginary. At ζ = 0 the longitudinal modes have their shift for that direction. Only the lowest and the highest modes are listed, and … stands for the rest.", "Wavevectors q are in the reciprocal axes of the conventional cell. After ≡ comes the shortest equivalent one.", "The remaining notes are on the crystal's structure and ground state.", "A real form can lie above another if it is made at high pressure or temperature. DFT can also misrank two forms, as r²SCAN puts rutile above anatase, and hcp Co above bcc.", "The gap in r²SCAN is typically 20 to 30% too narrow, by our tests."], "structure": {"cell": {"a": 13.945, "c": 9.292}, "sites": [["Li", "18f", 0.0216, 0.2105, 0.2453], ["Ga", "18f", 0.0168, 0.2125, 0.9184], ["Ge", "18f", 0.0222, 0.2159, 0.5814], ["O", "18f", -0.0058, 0.6605, 0.7633], ["O", "18f", 0.0805, 0.2073, 0.743], ["O", "18f", 0.0966, 0.2203, 0.0744], ["O", "18f", 0.0948, 0.2071, 0.4297]], "relaxed_in": "r²SCAN", "starting_structure": "a measured one from the Crystallography Open Database"}, "values": {"has_imaginary_modes": false, "highest_frequency_cm-1": 879, "optical_frequencies_at_gamma_cm-1": [77, 77, 87, 93, 100, 100, 106, 111, 111, 112, 112, 119, 125, 127, 127, 139, 146, 156, 156, 161, 161, 170, 181, 189, 189, 189, 189, 191, 201, 211, 211, 218, 218, 224, 229, 237, 237, 240, 253, 253, 265, 265, 270, 270, 273, 286, 288, 288, 294, 304, 304, 318, 318, 319, 326, 334, 334, 395, 401, 401, 407, 416, 416, 417, 417, 425, 425, 426, 440, 455, 455, 465, 472, 472, 479, 488, 502, 502, 513, 513, 528, 543, 552, 552, 553, 553, 555, 562, 572, 572, 579, 579, 582, 585, 586, 586, 608, 613, 613, 751, 753, 753, 754, 754, 762, 766, 770, 770, 770, 770, 774, 779, 825, 825, 827, 837, 839, 839, 841, 841, 858, 858, 866], "highest_longitudinal_frequency_at_gamma_cm-1": 879, "frequencies_at_zone_boundary_cm-1": {"q = (0, 1/2, 1) ≡ (1/2, 1/2, 0)": [43, 56, 72, 75, 90, 94, 95, 98, 101, 108, 110, 119, 120, 123, 124, 131, 141, 142, 149, 156, 157, 158, 162, 169, 172, 176, 181, 182, 185, 192, 197, 201, 205, 208, 217, 221, 223, 225, 236, 238, 238, 246, 250, 253, 258, 263, 266, 269, 281, 285, 286, 288, 304, 308, 311, 314, 315, 331, 335, 352, 399, 403, 403, 405, 415, 416, 420, 428, 430, 433, 434, 444, 450, 451, 460, 470, 478, 485, 492, 495, 500, 516, 519, 521, 546, 547, 552, 552, 558, 558, 565, 571, 577, 577, 583, 590, 594, 600, 601, 605, 612, 613, 751, 753, 756, 756, 757, 761, 765, 768, 770, 771, 776, 777, 818, 822, 826, 831, 834, 837, 846, 848, 854, 858, 870, 872], "q = (1/2, 0, 1/2)": [57, 62, 69, 74, 91, 92, 96, 98, 101, 107, 113, 115, 119, 123, 123, 128, 131, 135, 141, 151, 155, 159, 165, 169, 178, 188, 188, 193, 195, 201, 204, 207, 209, 216, 220, 220, 224, 234, 236, 236, 242, 245, 250, 252, 260, 262, 269, 271, 274, 275, 277, 277, 290, 303, 310, 315, 318, 323, 334, 337, 394, 397, 408, 410, 410, 413, 418, 422, 429, 429, 444, 449, 450, 456, 467, 467, 475, 475, 495, 499, 508, 514, 525, 533, 543, 546, 548, 551, 557, 561, 568, 570, 574, 575, 586, 588, 591, 591, 600, 607, 614, 623, 753, 755, 756, 756, 761, 764, 765, 767, 770, 771, 772, 775, 817, 821, 828, 831, 838, 841, 848, 848, 854, 855, 862, 873], "q = (0, 0, 3/2) ≡ (0, 1, 1/2)": [80, 85, 85, 86, 86, 88, 107, 107, 108, 110, 110, 120, 129, 129, 142, 142, 143, 146, 148, 162, 174, 174, 177, 177, 177, 182, 182, 184, 188, 188, 204, 211, 211, 216, 216, 217, 224, 224, 226, 226, 237, 237, 242, 244, 245, 245, 255, 264, 270, 270, 270, 270, 307, 312, 312, 312, 317, 317, 325, 354, 400, 400, 406, 411, 411, 416, 427, 427, 430, 432, 436, 436, 458, 463, 463, 475, 475, 480, 498, 502, 502, 520, 520, 520, 543, 550, 550, 555, 555, 565, 570, 572, 572, 573, 573, 585, 603, 603, 603, 611, 611, 611, 753, 753, 758, 758, 758, 763, 768, 769, 769, 771, 772, 772, 818, 819, 830, 830, 837, 837, 850, 850, 857, 857, 866, 866]}, "dispersion_cm-1": {"(ζ, 0, 0)": {"ζ = 0": [0, 0, 0, 77, 77, 87, 93, 100, 100, 106, 111, 111, 112, 113, 119, 125, 127, 128, 139, 147, "…", 840, 841, 858, 858, 866, 875], "ζ = 3/4*": [51, 59, 77, 79, 84, 90, 96, 98, 103, 110, 113, 113, 116, 123, 124, "…", 848, 851, 861, 869, 871], "ζ = 3/2": [43, 56, 72, 75, 90, 94, 95, 98, 101, 108, 109, 119, 119, 123, 124, "…", 848, 854, 858, 870, 872]}, "(ζ, ζ, 0)": {"ζ = 0": [0, 0, 0, 77, 77, 87, 93, 100, 100, 106, 111, 111, 112, 113, 119, 125, 127, 128, 139, 147, "…", 840, 841, 858, 858, 866, 875], "ζ = 1/3*": [36, 43, 75, 79, 84, 93, 95, 99, 101, 105, 108, 112, 117, 121, 123, "…", 846, 855, 858, 868, 873], "ζ = 1/2": [43, 56, 72, 75, 90, 94, 95, 98, 101, 108, 109, 119, 119, 123, 124, "…", 848, 854, 858, 870, 872]}, "(0, 0, ζ)": {"ζ = 0": [0, 0, 0, 77, 77, 87, 93, 100, 100, 106, 111, 111, 112, 112, 119, 125, 127, 127, 139, 147, 156, 156, 161, 161, "…", 839, 839, 841, 841, 849, 858, 858, 879], "ζ = 3/4*": [69, 72, 72, 83, 87, 87, 88, 88, 105, 108, 108, 115, 119, 122, 122, 129, 135, 135, 148, 150, 150, 157, "…", 834, 834, 846, 851, 851, 865, 865, 867], "ζ = 3/2": [80, 85, 85, 86, 86, 88, 107, 107, 109, 110, 110, 120, 129, 129, 142, 142, 143, 146, 148, 162, 174, 174, "…", 837, 837, 850, 850, 857, 857, 866, 866]}}, "density_of_states": {"bin_width_cm-1": 50, "percent_of_modes": [1, 5, 9, 9, 10, 8, 5, 1, 8, 6, 5, 9, 3, 0, 0, 10, 6, 3]}, "mean_frequency_cm-1": 416, "mean_frequency_by_element_cm-1": {"Li": 438, "Ga": 252, "Ge": 296, "O": 481}, "debye_temperature_of_the_mean_frequency_K": 797, "widest_gap_cm-1": 118, "branch_groups": [{"branches": 60, "range_cm-1": [0, 358], "kinetic_energy_percent": {"O": 50, "Ga": 23, "Ge": 22}}, {"branches": 42, "range_cm-1": [393, 633], "kinetic_energy_percent": {"O": 49, "Li": 36}}, {"branches": 12, "range_cm-1": [751, 779], "kinetic_energy_percent": {"O": 88}}, {"branches": 12, "range_cm-1": [812, 879], "kinetic_energy_percent": {"O": 90}}], "zero_point_energy_meV_per_atom": 77.3, "vibrational_free_energy_meV_per_atom": {"50 K": 77, "100 K": 76, "200 K": 68, "298 K": 53, "600 K": -25, "1000 K": -183}, "vibrational_entropy_J_per_K_mol_atoms": {"50 K": 1.1, "100 K": 4.2, "200 K": 11.2, "298 K": 17.4, "600 K": 31.7, "1000 K": 43.6}, "isochoric_heat_capacity_J_per_K_mol_atoms": {"50 K": 2.5, "100 K": 6.9, "200 K": 13.5, "298 K": 17.6, "600 K": 22.5, "1000 K": 24.0}, "isochoric_specific_heat_at_298_K_J_per_g_K": 0.579, "mean_on_site_force_constant_N_per_m": {"Li": 84, "Ga": 392, "Ge": 580, "O": 280}, "rms_displacement_along_one_axis_at_298_K_Å": {"Li": 0.107, "Ga": 0.08, "Ge": 0.075, "O": 0.098}, "rms_displacement_along_one_axis_at_0_K_Å": {"Li": 0.079, "Ga": 0.039, "Ge": 0.036, "O": 0.059}, "rms_displacement_by_axis_at_298_K_Å": {"Li": {"c": 0.1, "perpendicular to c": 0.111}, "Ga": {"c": 0.074, "perpendicular to c": 0.083}, "Ge": {"c": 0.07, "perpendicular to c": 0.077}, "O": {"c": 0.089, "perpendicular to c": 0.102}}}, "ground_state": {"method": "r²SCAN", "program": "dft", "energy_above_hull_meV_per_atom": 32, "magnetic_order": "none"}, "notes_on_the_results": {"notes": ["The zone's boundary is listed only where a wave doubles the cell. The softest mode there has 34% of its kinetic energy on Ga, 33% on O and 30% on Ge, and moves the atoms mostly perpendicular to c. O moves furthest.", "The remaining notes are on the crystal's structure and ground state.", "The crystal lies 32 meV per atom above another structure of this formula, one built by analogy with a form of LiGaSiO₄, in space group R3."]}, "run_times": {"this_property": ["r²SCAN single point, 190 runs: from 5 s (42 atoms, 32 k-points) to 95 s (84 atoms, 16 k-points) on 16 vCPUs, summing to 2.0 h.", "r²SCAN DFPT permittivity and Born charges with their ground state (42 atoms, 3×3×3 k-mesh, further k-points of its own for the field's response): 41 s on 16 vCPUs (Intel Xeon).", "phonopy, phonon spectrum and thermal properties from given force constants (42 atoms): 13 s on 4 vCPUs (AMD EPYC).", "phonopy, phonon density of states from given force constants (42 atoms): 6 s on 4 vCPUs (AMD EPYC).", "phonopy, phonon dispersion from given force constants (42 atoms): 3 s on 4 vCPUs (AMD EPYC).", "Together these used 33 vCPU-hours."]}}